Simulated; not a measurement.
{"material": "amorphous Sb₁₃Te₈₇", "nominal_atomic_percent": {"Sb": 13.0, "Te": 87.0}, "how_its_cells_were_made": "A learned potential (a NEP) cooled 6 melts of about 100 atoms (starting temperature 1200 K) at 0.7 to 2.1 K/ps, under 0.3 GPa, and another, PET-MAD, annealed them. VASP, in r²SCAN+rVV10 without spin, then relaxed each glass's atoms and volume at 0 K. The melts were cooled under a load, which was chosen to bring six trial glasses near their measured densities. So fast a quench leaves more disorder than a real glass has, and the composition may really crystallise or unmix.", "cell": "Number 3 of 6. One cell's values scatter about the glass's.", "atoms_in_the_cell": {"Sb": 14, "Te": 90}, "structure": {"method": "A learned potential's quench, last relaxed in r²SCAN+rVV10 by our DFT code.", "cubic_cell_side_angstrom": 15.564, "positions_angstrom": {"Sb": [[2.74, 7.6, 3.5], [3.87, 15.18, 7.73], [2.59, 3.33, 8.09], [10.85, 0.78, 5.74], [12.72, 14.55, 0.29], [9.63, 9.87, 4.3], [6.75, 13.65, 15.05], [7.35, 3.96, 13.35], [11.58, 12.12, 12.26], [11.26, 3.46, 14.68], [6.43, 3.88, 7.53], [10.29, 11.06, 8.61], [0.11, 10.03, 5.27], [7.58, 6.4, 4.24]], "Te": [[9.42, 11.45, 13.91], [11.1, 3.1, 3.17], [8.27, 2.79, 3.15], [1.15, 4.48, 10.77], [15.52, 6.44, 3.05], [10.72, 1.09, 0.66], [4.43, 11.83, 9.69], [5.81, 10.55, 0.15], [6.19, 7.06, 1.81], [7.99, 0.13, 12.58], [10.72, 15.25, 8.36], [1.04, 12.61, 8.17], [4.94, 4.03, 2.43], [12.33, 12.99, 7.89], [7.17, 9.01, 5.49], [15.13, 11.91, 11.61], [11.35, 9.07, 6.37], [11.41, 5.04, 5.23], [1.18, 14.64, 0.87], [8.1, 8.95, 1.01], [10.52, 11.61, 0.88], [13.46, 14.57, 3.57], [9.1, 12.76, 5.67], [12.29, 8.71, 0.26], [8.8, 4.54, 0.23], [14.06, 10.63, 2.19], [6.53, 14.66, 8.65], [1.89, 8.0, 6.21], [0.46, 5.06, 5.71], [3.65, 5.62, 11.52], [15.1, 12.34, 0.04], [4.78, 13.62, 1.55], [0.74, 14.26, 4.24], [14.7, 0.99, 0.86], [10.34, 1.5, 12.11], [15.55, 14.84, 6.9], [7.13, 12.92, 3.57], [2.22, 3.98, 1.81], [4.22, 5.66, 8.2], [14.15, 2.26, 13.48], [3.78, 13.78, 5.08], [13.14, 6.28, 12.23], [12.72, 12.04, 4.35], [11.99, 9.65, 10.46], [6.39, 11.24, 11.63], [7.58, 8.04, 9.02], [13.86, 0.7, 9.75], [3.17, 4.87, 14.17], [5.14, 0.79, 2.3], [4.92, 14.19, 12.77], [0.96, 0.7, 10.4], [1.63, 1.79, 3.44], [1.17, 15.51, 13.13], [3.27, 11.16, 5.9], [2.86, 7.3, 15.5], [9.04, 13.87, 1.85], [8.58, 7.7, 11.58], [13.84, 6.21, 7.86], [12.7, 14.69, 12.95], [12.93, 4.64, 1.13], [4.06, 0.98, 14.05], [2.85, 9.57, 9.65], [9.41, 4.13, 11.42], [4.7, 9.77, 13.35], [2.23, 10.07, 2.19], [0.18, 6.91, 9.69], [14.9, 2.55, 5.07], [14.84, 5.01, 14.59], [6.47, 6.64, 13.05], [13.52, 8.25, 4.44], [0.05, 7.68, 0.21], [6.96, 12.23, 7.4], [8.12, 1.54, 5.75], [4.06, 1.75, 10.02], [10.04, 7.32, 2.86], [9.25, 12.88, 10.64], [4.19, 1.88, 6.04], [4.69, 9.94, 3.73], [2.14, 12.94, 12.7], [13.62, 10.31, 13.79], [11.62, 6.91, 9.69], [1.2, 9.68, 11.87], [12.18, 2.98, 7.01], [11.07, 6.87, 13.97], [6.7, 2.82, 10.2], [6.72, 1.01, 15.29], [4.69, 5.2, 5.03], [8.54, 5.85, 7.61], [13.24, 3.22, 10.9], [14.7, 10.58, 7.9]]}}, "density": {"method": "The volume that VASP's r²SCAN+rVV10 gave after the learned potential's quench.", "known_error": "It was about 4% under the measured density in 32 chalcogenide glasses and films.", "g_per_cm3": 5.81}, "thermal_conductivity": {"method": "Calculated by the harmonic theory of Allen and Feldman, in r²SCAN+rVV10 without spin, by our plane-wave PAW DFT code. That relaxed the cell's atoms again at its volume, to 0.003 eV/Å, and found its force constants by perturbation theory, at 300 eV and Γ. They were interpolated to 4×4×4 wavevectors. The long-ranged forces of the Born charges are left out in this cell, where the filled and empty levels at that k-point, which may be a defect's, lie within 0.5 eV, and the levels there are smeared by 0.05 eV. A mode's diffusivity sums its couplings to the others by the heat flux, and we gave that sum's delta function a Gaussian's standard deviation of 0.24 meV, which is four spacings of the lower half of the modes. The modes have Bose–Einstein statistics, and the structure is frozen at every temperature. Anharmonicity, the long free paths of sound waves, any electrons' heat and a film's interfaces are left out.", "known_error": "It usually reads low, and it failed its check on changes. For about 35 chalcogenide glasses and films at room temperature, it gave a median of about 0.75 of the measured value, and 0.6 to 1.15 for eight in ten. Most bulk selenides read about 0.7, as did Ge₂Sb₂Te₅, the best-measured film, while one laboratory's films and two Te-rich glasses mostly read high. It followed the changes among bulk Ge–Ga–Se glasses, but among like tellurides it did worse than assuming none. Other temperatures are unchecked, and many such glasses soften or crystallise below 600 K.", "at_300_k_w_per_m_k": 0.14, "along_x_y_and_z_at_300_k_w_per_m_k": [0.139, 0.131, 0.15], "by_temperature_w_per_m_k": {"100 K": 0.133, "150 K": 0.137, "200 K": 0.139, "250 K": 0.139, "300 K": 0.14, "400 K": 0.14, "500 K": 0.141, "600 K": 0.141}}, "notes_on_the_results": {"remarks": ["4 of the 6 melts showed Bragg peaks at first, and ended amorphous only when cooled again, faster."]}, "run_times": ["r²SCAN+rVV10 relaxation, perturbation theory and Allen–Feldman sums in our DFT code (104 atoms): 4,375 s on 16 vCPUs (AMD EPYC)."]}